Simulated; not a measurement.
{"material": "amorphous SiO₂/largely crystalline HfO₂ with an oxide layer of 50% Al and 50% Bi", "family": "dipole layers between amorphous silica and largely crystalline hafnia", "design": {"dopant": "Bi", "codopant": "Al", "share": 50}, "added_cations_1e14_per_cm2": {"Al": 3.63, "Bi": 3.63}, "method": "Learned potentials made this structure. NEP89 quenched the two films, and PET-MAD relaxed them, and then, with every mass set to 25 u, melted the middle of the stack at 5000 K, held it at 3200 K for 4.5 ps, cooled it to 1400 K in 9 ps and then to 100 K, and relaxed it. r²SCAN at 500 eV (PAW, Γ point, dipole correction) then relaxed it for up to 12 steps, towards 0.12 eV/Å. Atoms tagged 0 stayed where the potentials put them, and those tagged 2 moved as one body. The undoped stacks' and crystalline oxides' values were calculated beforehand in the DFT code, with the same PAW files. A threshold shift is the vacuum step of a blank, which is the same stack with a layer of HfO₂, less this stack's.", "check_against_measurements": "This method missed its check: for six elements, differences between mean shifts were 0.32 V off, where 0.25 was allowed and predicting no change gives 0.44. That supports a large change's direction, and not its size. The other quantities are unchecked. Measured with Al alone, in other stacks: +40 mV for each 10¹⁴/cm² (Suarez-Segovia et al., IEEE Electron Device Letters), and +0.12 V for 0.56 nm of its oxide (Zheng et al., IEEE Transactions on Electron Devices, 2022). No measured shift was compared for Bi.", "limits": "There is no silicon channel, gate metal or fixed charge, and the layer was put at the interface by hand. The potentials have no explicit long-range electrostatics. PET-MAD's energies favour large dipoles more than r²SCAN's do, so it probably exaggerates differences between layers. The slab's free faces can set its gap. The melt's height is fixed by an assumed volume for each oxide, which the added thickness mostly repeats.", "note": "This is one small glass. Its step scatters from glass to glass by 0.6 to 1.2 V, depending on the layer, so only the mean of many is a prediction. A state's shares are as the DFT code divides it among the atoms, and another division would give other shares.", "zero_of_the_shifts": "The blank only adds HfO₂ to HfO₂, which should shift nothing, yet its vacuum step lies 0.26 ± 0.05 V from that of the stack with no layer, for an unknown cause. So the zero of these shifts is unsure by about that much, and those from the blank were mostly more negative than the measured ones.", "threshold_shift_of_all_cells_V": {"mean": -0.333, "standard_error": 0.073, "cells": 126, "mean_from_the_stack_with_no_layer": -0.07}, "r2SCAN": {"vacuum_step_hafnia_less_silica_eV": -1.19, "slab_gap_eV": 3.549, "highest_filled_state_shares": {"O": 0.95, "Si": 0.0, "Hf": 0.04, "Al": 0.0, "Bi": 0.0}, "lowest_empty_state_shares": {"O": 0.46, "Si": 0.02, "Hf": 0.04, "Al": 0.01, "Bi": 0.47}, "threshold_shift_V": -0.505, "largest_force_left_eV_per_angstrom": 0.148, "dopants": {"Al": {"effective_coordination_number": 3.8, "oxygen_bond_angstrom": 1.755, "share_of_its_oxygens_on_Si": 0.6, "share_of_its_oxygens_on_Hf": 0.33}, "Bi": {"effective_coordination_number": 3.31, "oxygen_bond_angstrom": 2.169, "share_of_its_oxygens_on_Si": 0.25, "share_of_its_oxygens_on_Hf": 0.58}}, "Si_O_Si_bridges": 42, "oxygens_on_one_Si": 12, "O_O_bonds": 0}, "structure_from_the_learned_potentials": {"cell_angstrom": [10.5, 10.5, 29.0], "elements": "O O O O O Si Si O O O O O O O Si O O Si O O O Si Si Si Si O O Si O O O Si O Si O O O O O O O Si O O O Si O Si O O Si Si O O Si O Si O O Si Si O O O Si O Si O O Si O Si O O O O Hf Hf O Hf Hf O O O O O O O O Hf O O Hf Hf O Hf O Hf Hf O O O Hf O Hf Hf O Hf O Hf O O O O Hf O Hf Hf O Hf O Hf O Hf O O O O O O O O O O O O O O O Hf Hf Hf O O O O O Al Al Al O Bi O Bi O O O O Al O Bi Bi O O", "tags": "00010000110000011110000101110100111110010010011010111110110100111001111021121221221111122221212221111121122211212212122211121112221211222121211211111111111111111111", "positions_angstrom": [[8.595, 2.858, 5.251], [7.49, 2.323, 7.561], [4.572, 2.184, 7.846], [4.36, 6.505, 11.851], [8.938, 7.068, 8.503], [7.246, 3.088, 6.152], [4.482, 1.883, 6.256], [7.182, 4.684, 6.435], [5.38, 4.22, 11.716], [4.694, 0.118, 9.522], [0.291, 10.341, 7.916], [3.583, 8.041, 5.799], [9.866, 8.601, 6.21], [5.073, 6.066, 6.363], [10.054, 2.414, 5.853], [10.223, 4.631, 11.721], [1.341, 6.533, 12.491], [4.729, 1.737, 9.416], [3.454, 2.289, 10.262], [5.875, 2.416, 5.572], [7.478, 7.368, 6.401], [3.532, 6.531, 6.403], [8.811, 2.454, 8.483], [4.1, 8.091, 11.906], [6.568, 6.095, 6.938], [9.051, 3.638, 9.519], [2.099, 0.132, 10.102], [1.845, 4.331, 15.503], [2.935, 6.519, 7.924], [3.592, 4.968, 9.802], [10.207, 0.818, 5.515], [3.209, 9.513, 6.387], [2.797, 4.317, 12.17], [9.66, 8.83, 11.692], [0.25, 9.128, 12.817], [1.065, 2.226, 11.509], [8.924, 1.122, 9.367], [2.65, 5.409, 5.59], [6.499, 6.269, 8.559], [6.056, 2.203, 10.256], [4.184, 0.282, 6.011], [2.167, 3.931, 6.131], [1.098, 5.799, 9.813], [8.343, 9.506, 8.028], [10.048, 2.59, 7.463], [7.693, 6.696, 9.581], [5.857, 1.995, 13.092], [9.527, 10.202, 8.925], [7.957, 5.514, 10.646], [0.786, 3.398, 5.427], [3.997, 4.996, 11.377], [2.37, 1.385, 11.11], [9.964, 9.517, 10.284], [3.422, 8.449, 10.477], [0.423, 6.144, 11.255], [2.064, 4.099, 7.765], [3.327, 9.736, 9.517], [3.165, 8.429, 13.183], [1.741, 9.798, 5.791], [8.746, 4.18, 10.983], [8.673, 8.107, 7.233], [3.147, 9.31, 7.989], [9.748, 7.241, 11.242], [5.446, 8.979, 12.106], [6.904, 8.274, 12.157], [3.262, 2.797, 5.726], [2.335, 5.307, 8.836], [7.114, 7.815, 10.586], [7.848, 3.22, 11.916], [6.226, 2.856, 11.754], [8.222, 9.238, 12.336], [0.245, 10.005, 6.326], [3.961, 2.701, 23.682], [2.322, 0.958, 18.248], [4.0, 10.409, 15.343], [1.519, 2.7, 23.743], [8.956, 0.886, 19.596], [2.669, 4.45, 23.317], [9.169, 7.95, 21.728], [1.247, 9.791, 18.595], [0.08, 6.199, 22.218], [9.21, 9.705, 23.679], [10.414, 8.404, 17.791], [7.731, 6.224, 20.008], [2.559, 9.646, 20.082], [5.051, 2.705, 19.987], [8.582, 3.923, 15.418], [9.209, 2.704, 23.681], [6.768, 2.702, 23.736], [2.668, 0.95, 23.316], [6.449, 0.952, 21.918], [7.488, 4.41, 18.078], [7.915, 4.451, 23.31], [3.642, 4.706, 19.665], [1.519, 9.698, 23.741], [0.082, 2.702, 22.212], [9.171, 0.958, 21.725], [1.027, 2.623, 18.357], [3.817, 0.92, 19.631], [10.272, 6.152, 20.063], [6.984, 8.947, 16.077], [7.482, 1.281, 17.287], [2.668, 7.948, 23.318], [3.396, 4.906, 15.413], [9.361, 5.336, 16.49], [5.33, 6.202, 22.208], [6.444, 4.452, 21.919], [7.915, 7.951, 23.31], [5.116, 0.942, 18.052], [6.252, 2.714, 18.268], [3.921, 0.952, 21.731], [5.097, 9.788, 20.022], [6.768, 6.202, 23.734], [3.962, 9.704, 23.688], [9.184, 7.713, 19.502], [3.92, 7.956, 21.731], [3.823, 8.036, 19.543], [7.918, 0.952, 23.308], [1.197, 0.951, 21.927], [0.084, 9.699, 22.212], [2.675, 6.353, 19.392], [8.915, 4.426, 19.661], [5.795, 3.142, 16.058], [5.331, 2.702, 22.209], [4.89, 4.621, 17.976], [8.38, 6.835, 17.758], [10.257, 2.674, 20.097], [1.195, 4.452, 21.931], [1.521, 6.199, 23.749], [3.964, 6.202, 23.685], [1.879, 3.252, 16.709], [6.769, 9.702, 23.736], [10.325, 0.891, 18.128], [10.287, 9.63, 20.099], [9.166, 4.458, 21.726], [3.917, 4.456, 21.728], [9.21, 6.201, 23.69], [7.747, 2.513, 19.68], [1.197, 7.946, 21.93], [6.394, 9.835, 17.797], [5.33, 9.703, 22.213], [6.472, 6.199, 18.404], [10.136, 4.226, 18.047], [6.446, 7.953, 21.919], [5.134, 6.232, 20.068], [6.846, 7.332, 13.465], [6.123, 6.123, 16.084], [1.25, 3.647, 12.488], [1.487, 8.049, 13.353], [4.972, 4.749, 16.142], [3.081, 0.8, 12.456], [9.851, 8.833, 15.791], [5.436, 8.008, 18.14], [3.516, 8.427, 15.718], [2.813, 8.712, 17.749], [1.378, 8.296, 15.121], [8.9, 7.033, 15.252], [0.718, 5.467, 15.822], [7.092, 7.373, 15.193], [2.484, 3.086, 19.62], [7.497, 2.194, 15.197], [3.855, 1.643, 14.164], [1.332, 3.496, 14.2], [7.891, 9.647, 19.092]]}, "structure_after_r2SCAN": {"cell_angstrom": [10.5, 10.5, 29.0], "elements": "O O O O O Si Si O O O O O O O Si O O Si O O O Si Si Si Si O O Si O O O Si O Si O O O O O O O Si O O O Si O Si O O Si Si O O Si O Si O O Si Si O O O Si O Si O O Si O Si O O O O Hf Hf O Hf Hf O O O O O O O O Hf O O Hf Hf O Hf O Hf Hf O O O Hf O Hf Hf O Hf O Hf O O O O Hf O Hf Hf O Hf O Hf O Hf O O O O O O O O O O O O O O O Hf Hf Hf O O O O O Al Al Al O Bi O Bi O O O O Al O Bi Bi O O", "tags": "00010000110000011110000101110100111110010010011010111110110100111001111021121221221111122221212221111121122211212212122211121112221211222121211211111111111111111111", "positions_angstrom": [[8.595, 2.858, 5.251], [7.49, 2.323, 7.561], [4.572, 2.184, 7.846], [4.477, 6.422, 11.813], [8.938, 7.068, 8.503], [7.246, 3.088, 6.152], [4.482, 1.883, 6.256], [7.182, 4.684, 6.435], [5.276, 4.043, 11.807], [4.763, 0.095, 9.488], [0.291, 10.341, 7.916], [3.583, 8.041, 5.799], [9.866, 8.601, 6.21], [5.073, 6.066, 6.363], [10.054, 2.414, 5.853], [10.247, 4.606, 11.741], [1.4, 6.622, 12.43], [4.752, 1.714, 9.397], [3.491, 2.208, 10.301], [5.875, 2.416, 5.572], [7.478, 7.368, 6.401], [3.532, 6.531, 6.403], [8.811, 2.454, 8.483], [4.228, 8.008, 11.766], [6.568, 6.095, 6.938], [9.054, 3.639, 9.526], [2.215, -0.008, 10.242], [2.339, 4.403, 15.27], [2.935, 6.519, 7.924], [3.616, 4.934, 9.774], [10.207, 0.818, 5.515], [3.209, 9.513, 6.387], [2.679, 4.406, 12.082], [9.697, 8.806, 11.628], [0.284, 9.202, 12.724], [1.147, 2.087, 11.617], [8.933, 1.123, 9.378], [2.65, 5.409, 5.59], [6.499, 6.269, 8.559], [6.101, 2.217, 10.178], [4.184, 0.282, 6.011], [2.167, 3.931, 6.131], [1.094, 5.777, 9.801], [8.343, 9.506, 8.028], [10.048, 2.59, 7.463], [7.712, 6.687, 9.545], [6.05, 1.76, 12.969], [9.527, 10.202, 8.925], [7.951, 5.528, 10.642], [0.786, 3.398, 5.427], [3.986, 4.937, 11.36], [2.478, 1.279, 11.211], [10.021, 9.468, 10.224], [3.613, 8.309, 10.31], [0.46, 6.117, 11.266], [2.064, 4.099, 7.765], [3.419, 9.682, 9.505], [3.257, 8.455, 12.966], [1.741, 9.798, 5.791], [8.763, 4.205, 10.985], [8.673, 8.107, 7.233], [3.147, 9.31, 7.989], [9.765, 7.209, 11.24], [5.524, 8.959, 12.015], [6.99, 8.295, 12.001], [3.262, 2.797, 5.726], [2.335, 5.307, 8.836], [7.195, 7.907, 10.435], [7.85, 3.237, 11.906], [6.254, 2.773, 11.706], [8.27, 9.284, 12.257], [0.245, 10.005, 6.326], [4.227, 2.643, 23.065], [2.578, 0.887, 17.516], [4.798, 9.896, 15.193], [1.786, 2.642, 23.126], [9.178, 0.798, 18.948], [2.935, 4.392, 22.7], [9.435, 7.891, 21.111], [1.494, 9.736, 17.984], [0.346, 6.141, 21.601], [9.476, 9.647, 23.062], [10.573, 8.395, 17.256], [7.976, 6.24, 19.451], [2.802, 9.647, 19.486], [5.318, 2.672, 19.416], [9.005, 3.993, 14.884], [9.475, 2.646, 23.064], [7.034, 2.644, 23.118], [2.934, 0.891, 22.699], [6.715, 0.894, 21.3], [7.729, 4.327, 17.628], [8.181, 4.393, 22.693], [3.862, 4.54, 19.014], [1.785, 9.64, 23.124], [0.348, 2.643, 21.595], [9.438, 0.9, 21.108], [1.32, 2.561, 17.856], [4.005, 0.907, 19.024], [10.538, 6.103, 19.447], [7.499, 8.828, 15.715], [7.807, 1.197, 16.822], [2.934, 7.89, 22.701], [3.855, 4.846, 14.829], [9.865, 5.417, 15.907], [5.596, 6.144, 21.591], [6.711, 4.394, 21.302], [8.182, 7.893, 22.693], [5.342, 0.958, 17.472], [6.564, 2.65, 17.777], [4.187, 0.894, 21.114], [5.356, 9.713, 19.341], [7.035, 6.144, 23.117], [4.228, 9.646, 23.071], [9.423, 7.68, 18.932], [4.186, 7.898, 21.114], [4.043, 7.915, 18.989], [8.184, 0.894, 22.691], [1.463, 0.893, 21.31], [0.35, 9.641, 21.595], [2.924, 6.211, 18.833], [9.23, 4.418, 19.044], [6.222, 3.07, 15.535], [5.597, 2.643, 21.592], [5.204, 4.531, 17.408], [8.75, 6.624, 17.204], [10.548, 2.642, 19.482], [1.461, 4.394, 21.314], [1.787, 6.141, 23.132], [4.23, 6.144, 23.068], [2.563, 3.701, 16.731], [7.035, 9.644, 23.119], [10.584, 0.863, 17.502], [10.544, 9.61, 19.494], [9.432, 4.399, 21.109], [4.183, 4.398, 21.111], [9.476, 6.143, 23.073], [8.03, 2.433, 19.173], [1.463, 7.888, 21.312], [6.503, 9.753, 17.299], [5.596, 9.644, 21.596], [6.735, 6.104, 17.871], [10.427, 4.121, 17.409], [6.712, 7.895, 21.302], [5.359, 6.116, 19.465], [6.997, 7.198, 13.158], [6.497, 6.03, 15.636], [1.313, 3.523, 12.556], [1.575, 8.166, 13.205], [5.39, 4.652, 15.608], [3.239, 0.768, 12.55], [9.871, 9.03, 15.364], [5.622, 7.887, 17.521], [3.697, 8.06, 15.346], [3.015, 8.532, 17.289], [1.602, 8.562, 14.914], [9.284, 7.082, 14.694], [1.283, 5.639, 15.412], [7.466, 7.269, 14.815], [2.777, 2.78, 19.223], [7.985, 2.191, 14.759], [4.291, 1.25, 14.257], [1.607, 3.322, 14.264], [8.088, 9.567, 18.533]]}, "run_times": ["melt and quench of 2 cells with the learned potential PET-MAD, 64 runs (164 atoms): 3,528 to 5,524 s each on 4 vCPUs (AMD EPYC).", "r²SCAN relaxation, 128 runs (164 atoms): 132 to 892 s each on 16 vCPUs (AMD EPYC, Intel Xeon).", "HSE06 single point, 4 runs (164 atoms): 434 to 742 s each on 16 vCPUs (AMD EPYC, Intel Xeon)."]}